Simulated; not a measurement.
{"material": "amorphous SiO₂/largely crystalline HfO₂ with an oxide layer of 50% B and 50% La", "family": "dipole layers between amorphous silica and largely crystalline hafnia", "design": {"dopant": "B", "codopant": "La", "share": 50}, "added_cations_1e14_per_cm2": {"B": 3.63, "La": 3.63}, "method": "Learned potentials made this structure. NEP89 quenched the two films, and PET-MAD relaxed them, and then, with every mass set to 25 u, melted the middle of the stack at 5000 K, held it at 3200 K for 4.5 ps, cooled it to 1400 K in 9 ps and then to 100 K, and relaxed it. r²SCAN at 500 eV (PAW, Γ point, dipole correction) then relaxed it for up to 12 steps, towards 0.12 eV/Å. Atoms tagged 0 stayed where the potentials put them, and those tagged 2 moved as one body. The undoped stacks' and crystalline oxides' values were calculated beforehand in the DFT code, with the same PAW files. A threshold shift is the vacuum step of a blank, which is the same stack with a layer of HfO₂, less this stack's.", "check_against_measurements": "This method missed its check: for six elements, differences between mean shifts were 0.32 V off, where 0.25 was allowed and predicting no change gives 0.44. That supports a large change's direction, and not its size. The other quantities are unchecked.", "limits": "There is no silicon channel, gate metal or fixed charge, and the layer was put at the interface by hand. The potentials have no explicit long-range electrostatics. PET-MAD's energies favour large dipoles more than r²SCAN's do, so it probably exaggerates differences between layers. The slab's free faces can set its gap. The melt's height is fixed by an assumed volume for each oxide, which the added thickness mostly repeats.", "note": "This is one small glass. Its step scatters from glass to glass by 0.6 to 1.2 V, depending on the layer, so only the mean of many is a prediction. A state's shares are as the DFT code divides it among the atoms, and another division would give other shares.", "zero_of_the_shifts": "The blank only adds HfO₂ to HfO₂, which should shift nothing, yet its vacuum step lies 0.26 ± 0.05 V from that of the stack with no layer, for an unknown cause. So the zero of these shifts is unsure by about that much, and those from the blank were mostly more negative than the measured ones.", "threshold_shift_of_all_cells_V": {"mean": -0.439, "standard_error": 0.071, "cells": 127, "mean_from_the_stack_with_no_layer": -0.179}, "r2SCAN": {"vacuum_step_hafnia_less_silica_eV": -0.446, "slab_gap_eV": 4.485, "highest_filled_state_shares": {"Si": 0.0, "O": 0.94, "Hf": 0.03, "B": 0.0, "La": 0.02}, "lowest_empty_state_shares": {"Si": 0.0, "O": 0.49, "Hf": 0.5, "B": 0.0, "La": 0.01}, "threshold_shift_V": 0.049, "largest_force_left_eV_per_angstrom": 0.084, "dopants": {"B": {"effective_coordination_number": 3.21, "oxygen_bond_angstrom": 1.392, "share_of_its_oxygens_on_Si": 0.25, "share_of_its_oxygens_on_Hf": 0.67}, "La": {"effective_coordination_number": 5.63, "oxygen_bond_angstrom": 2.472, "share_of_its_oxygens_on_Si": 0.5, "share_of_its_oxygens_on_Hf": 0.68}}, "Si_O_Si_bridges": 41, "oxygens_on_one_Si": 14, "O_O_bonds": 0}, "structure_from_the_learned_potentials": {"cell_angstrom": [10.5, 10.5, 30.0], "elements": "Si O O Si Si Si Si O O Si Si O Si O O O O O O Si O O Si O O O O Si O Si O Si O O O O O O Si O O O Si O Si O Si Si O Si O Si Si O O Si O O O O O O O Si O Si O O O O O O O O O O Hf O O O O O O Hf Hf O Hf Hf Hf Hf O Hf O O Hf Hf Hf O O O O O O Hf Hf O O O O O O O Hf O O Hf O O O O O Hf O Hf O O O O O O O Hf O Hf O Hf Hf O O O Hf O Hf Hf B La O O B O B O O O O O La O O B La O O La", "tags": "11100111110010101000110110011010100010101011100001110010100110110111010111121121121111111211121121112122112111212211122121112212122112112111221111111111111111111111", "positions_angstrom": [[4.038, 9.575, 15.465], [3.896, 3.79, 11.055], [2.805, 8.828, 12.496], [3.596, 3.694, 6.63], [5.059, 10.08, 8.45], [9.039, 2.907, 11.742], [1.768, 5.255, 12.832], [9.38, 1.329, 11.802], [2.59, 2.872, 15.663], [1.539, 9.907, 12.49], [6.963, 6.134, 8.218], [6.933, 4.547, 8.508], [9.416, 10.261, 11.256], [4.485, 0.013, 5.24], [5.732, 4.234, 13.121], [4.47, 0.942, 7.754], [4.868, 9.282, 14.051], [0.477, 1.61, 7.897], [4.698, 9.013, 7.303], [1.615, 8.083, 7.089], [3.382, 5.317, 13.141], [10.253, 5.817, 9.36], [4.222, 6.594, 6.583], [10.251, 3.689, 11.054], [7.767, 3.412, 10.858], [10.227, 4.294, 7.24], [6.672, 10.283, 8.617], [4.386, 9.293, 12.512], [4.369, 0.357, 11.982], [5.058, 1.201, 6.237], [9.507, 0.272, 15.219], [3.952, 9.093, 5.839], [9.856, 10.38, 9.69], [4.401, 7.62, 5.303], [2.312, 8.982, 5.88], [0.42, 6.954, 7.017], [1.514, 5.54, 11.264], [8.428, 6.353, 7.515], [4.189, 3.072, 9.623], [5.656, 6.439, 7.326], [0.067, 9.366, 12.074], [4.059, 3.789, 8.178], [3.404, 0.491, 10.654], [3.236, 1.8, 9.774], [7.134, 3.206, 9.39], [4.502, 2.638, 5.786], [7.608, 0.792, 7.718], [0.862, 3.185, 7.714], [8.03, 2.126, 8.589], [6.202, 7.049, 11.118], [5.008, 8.736, 16.436], [0.606, 4.723, 10.205], [9.959, 5.845, 7.756], [2.048, 3.235, 6.614], [8.086, 9.534, 11.751], [10.395, 0.1, 8.151], [6.82, 7.036, 9.603], [1.39, 3.783, 9.141], [3.802, 5.15, 5.982], [4.096, 9.83, 9.718], [1.901, 0.313, 11.188], [8.996, 0.065, 7.289], [1.243, 6.478, 13.824], [4.569, 4.793, 12.132], [0.916, 9.347, 7.89], [8.149, 0.199, 16.14], [5.709, 2.539, 9.69], [5.463, 8.408, 11.685], [6.688, 1.162, 6.402], [1.217, 3.915, 13.46], [2.917, 7.122, 7.498], [8.787, 3.427, 13.25], [3.485, 7.696, 21.046], [10.28, 5.742, 19.701], [9.352, 10.417, 20.135], [6.849, 0.254, 24.76], [7.113, 5.442, 16.932], [10.104, 2.376, 19.217], [8.779, 6.031, 23.12], [4.024, 0.064, 20.852], [4.398, 7.642, 18.478], [10.043, 3.99, 22.378], [5.933, 2.727, 17.754], [0.758, 9.652, 15.637], [7.553, 5.066, 13.766], [3.936, 5.284, 20.103], [4.16, 0.775, 19.039], [4.378, 4.07, 18.45], [0.332, 2.373, 21.346], [5.376, 5.831, 23.629], [9.228, 7.603, 20.952], [5.715, 2.252, 21.796], [7.039, 6.473, 15.106], [3.689, 9.422, 23.588], [7.291, 10.117, 19.991], [10.421, 5.93, 21.792], [7.715, 7.609, 22.414], [1.444, 0.848, 20.548], [8.538, 0.934, 17.557], [4.804, 4.889, 16.625], [6.761, 4.832, 24.604], [1.438, 3.717, 20.268], [0.481, 7.532, 22.884], [5.609, 9.873, 23.569], [2.553, 8.186, 19.222], [6.567, 8.367, 20.8], [7.523, 2.697, 22.67], [6.302, 6.072, 21.845], [8.196, 8.768, 18.65], [4.386, 2.658, 20.231], [2.101, 2.494, 22.504], [2.594, 8.842, 15.595], [2.853, 0.566, 22.332], [6.174, 7.901, 23.74], [2.42, 4.596, 18.049], [9.965, 7.623, 18.817], [7.124, 1.848, 20.17], [6.494, 0.286, 21.952], [4.735, 4.118, 22.606], [6.515, 7.479, 17.646], [3.622, 6.562, 24.132], [3.004, 4.123, 21.508], [0.366, 4.332, 16.476], [0.45, 0.38, 18.828], [8.658, 9.288, 23.031], [10.002, 0.822, 22.475], [1.26, 1.224, 16.859], [9.014, 2.418, 24.709], [2.627, 10.045, 18.514], [1.95, 5.657, 22.097], [4.569, 1.308, 23.156], [0.379, 4.228, 18.492], [0.807, 8.757, 20.048], [8.291, 0.946, 23.59], [3.264, 2.196, 17.845], [10.3, 9.373, 21.797], [8.415, 4.073, 23.805], [7.34, 3.988, 15.512], [6.139, 5.267, 18.894], [4.028, 0.616, 15.834], [2.572, 7.69, 22.887], [1.568, 9.621, 22.636], [5.412, 6.681, 20.135], [7.779, 2.543, 18.452], [5.272, 8.02, 17.492], [5.343, 2.52, 15.337], [5.025, 5.953, 11.118], [9.349, 6.24, 13.714], [2.446, 2.024, 16.718], [7.24, 6.609, 12.277], [7.827, 8.151, 17.414], [0.062, 9.352, 17.542], [6.959, 0.906, 15.356], [1.387, 0.176, 13.91], [10.317, 8.108, 14.758], [8.577, 4.289, 18.002], [7.891, 8.438, 13.775], [1.38, 7.112, 18.064], [7.834, 9.08, 16.293], [10.447, 6.902, 14.096], [2.434, 5.41, 15.99], [8.7, 6.947, 17.291], [5.85, 10.372, 18.676], [0.119, 2.612, 14.863]]}, "structure_after_r2SCAN": {"cell_angstrom": [10.5, 10.5, 30.0], "elements": "Si O O Si Si Si Si O O Si Si O Si O O O O O O Si O O Si O O O O Si O Si O Si O O O O O O Si O O O Si O Si O Si Si O Si O Si Si O O Si O O O O O O O Si O Si O O O O O O O O O O Hf O O O O O O Hf Hf O Hf Hf Hf Hf O Hf O O Hf Hf Hf O O O O O O Hf Hf O O O O O O O Hf O O Hf O O O O O Hf O Hf O O O O O O O Hf O Hf O Hf Hf O O O Hf O Hf Hf B La O O B O B O O O O O La O O B La O O La", "tags": "11100111110010101000110110011010100010101011100001110010100110110111010111121121121111111211121121112122112111212211122121112212122112112111221111111111111111111111", "positions_angstrom": [[4.265, 9.502, 15.366], [3.94, 3.766, 11.08], [2.831, 8.792, 12.408], [3.596, 3.694, 6.63], [5.059, 10.08, 8.45], [9.109, 2.921, 11.721], [1.945, 5.297, 12.747], [9.471, 1.352, 11.772], [2.866, 2.812, 15.547], [1.583, 9.887, 12.435], [6.963, 6.134, 8.218], [6.933, 4.547, 8.508], [9.445, 10.284, 11.242], [4.485, 0.013, 5.24], [5.86, 4.229, 13.095], [4.47, 0.942, 7.754], [4.987, 9.182, 13.907], [0.477, 1.61, 7.897], [4.698, 9.013, 7.303], [1.615, 8.083, 7.089], [3.56, 5.452, 13.034], [10.262, 5.83, 9.358], [4.222, 6.594, 6.583], [10.312, 3.74, 11.075], [7.827, 3.423, 10.847], [10.227, 4.294, 7.24], [6.672, 10.283, 8.617], [4.418, 9.244, 12.402], [4.387, 0.325, 11.924], [5.058, 1.201, 6.237], [9.76, 0.282, 15.184], [3.952, 9.093, 5.839], [9.872, 10.375, 9.682], [4.401, 7.62, 5.303], [2.312, 8.982, 5.88], [0.42, 6.954, 7.017], [1.61, 5.587, 11.194], [8.428, 6.353, 7.515], [4.209, 3.076, 9.625], [5.656, 6.439, 7.326], [0.078, 9.378, 12.082], [4.059, 3.789, 8.178], [3.402, 0.492, 10.616], [3.245, 1.815, 9.764], [7.151, 3.213, 9.395], [4.502, 2.638, 5.786], [7.608, 0.792, 7.718], [0.862, 3.185, 7.714], [8.03, 2.126, 8.589], [6.281, 7.046, 11.058], [5.296, 8.665, 16.282], [0.647, 4.758, 10.194], [9.959, 5.845, 7.756], [2.048, 3.235, 6.614], [8.095, 9.592, 11.718], [10.395, 0.1, 8.151], [6.91, 7.08, 9.558], [1.39, 3.783, 9.141], [3.802, 5.15, 5.982], [4.054, 9.822, 9.676], [1.9, 0.306, 11.141], [8.996, 0.065, 7.289], [1.391, 6.465, 13.774], [4.713, 4.777, 12.082], [0.916, 9.347, 7.89], [8.385, 0.166, 16.067], [5.729, 2.544, 9.699], [5.424, 8.355, 11.508], [6.688, 1.162, 6.402], [1.497, 3.91, 13.354], [2.917, 7.122, 7.498], [8.913, 3.428, 13.237], [3.821, 7.646, 20.925], [10.606, 5.684, 19.593], [9.684, 10.367, 20.036], [7.183, 0.187, 24.647], [7.43, 5.436, 16.871], [10.413, 2.315, 19.114], [9.113, 5.963, 23.007], [4.366, 0.029, 20.73], [4.681, 7.59, 18.336], [10.377, 3.923, 22.266], [6.198, 2.646, 17.683], [0.978, 9.612, 15.577], [7.705, 5.09, 13.702], [4.255, 5.236, 20.002], [4.489, 0.736, 18.915], [4.653, 4.033, 18.342], [0.663, 2.312, 21.25], [5.71, 5.764, 23.516], [9.562, 7.535, 20.849], [6.036, 2.199, 21.692], [7.257, 6.48, 15.052], [4.023, 9.355, 23.475], [7.614, 10.069, 19.876], [10.757, 5.861, 21.687], [8.049, 7.542, 22.301], [1.785, 0.79, 20.447], [8.726, 0.878, 17.497], [5.03, 4.816, 16.513], [7.095, 4.765, 24.491], [1.766, 3.646, 20.161], [0.815, 7.464, 22.771], [5.943, 9.806, 23.456], [2.862, 8.132, 19.103], [6.899, 8.314, 20.694], [7.857, 2.63, 22.557], [6.607, 6.018, 21.716], [8.514, 8.712, 18.568], [4.691, 2.611, 20.123], [2.435, 2.426, 22.392], [2.813, 8.791, 15.518], [3.187, 0.498, 22.219], [6.508, 7.834, 23.627], [2.698, 4.553, 17.96], [10.276, 7.571, 18.73], [7.417, 1.806, 20.078], [6.828, 0.219, 21.84], [5.069, 4.05, 22.494], [6.813, 7.467, 17.576], [3.956, 6.495, 24.019], [3.335, 4.054, 21.4], [0.645, 4.254, 16.373], [0.789, 0.335, 18.742], [8.992, 9.221, 22.918], [10.336, 0.755, 22.362], [1.541, 1.179, 16.76], [9.348, 2.35, 24.596], [2.953, 9.994, 18.41], [2.284, 5.589, 21.984], [4.903, 1.241, 23.043], [0.687, 4.162, 18.397], [1.128, 8.704, 19.938], [8.625, 0.879, 23.477], [3.546, 2.152, 17.726], [10.636, 9.31, 21.696], [8.749, 4.006, 23.692], [7.565, 3.995, 15.448], [6.429, 5.226, 18.766], [4.286, 0.542, 15.724], [2.906, 7.622, 22.774], [1.902, 9.553, 22.523], [5.715, 6.653, 20.027], [8.051, 2.516, 18.369], [5.571, 7.988, 17.371], [5.588, 2.473, 15.274], [5.231, 5.828, 10.983], [9.5, 6.273, 13.577], [2.719, 1.979, 16.613], [7.296, 6.661, 12.256], [8.133, 8.113, 17.334], [0.342, 9.318, 17.47], [7.197, 0.819, 15.234], [1.543, 0.174, 13.848], [10.488, 8.105, 14.684], [8.868, 4.252, 17.927], [8.056, 8.459, 13.732], [1.68, 7.072, 17.94], [8.12, 9.045, 16.221], [10.6, 6.909, 14.009], [2.699, 5.361, 15.883], [9.008, 6.91, 17.188], [6.154, 10.284, 18.568], [0.408, 2.559, 14.739]]}, "run_times": ["melt and quench of 2 cells with the learned potential PET-MAD, 64 runs (164 atoms): 2,577 to 6,967 s each on 4 vCPUs (AMD EPYC, Intel Xeon).", "r²SCAN relaxation, 128 runs (164 atoms): 108 to 1,309 s each on 16 vCPUs (AMD EPYC, Intel Xeon).", "HSE06 single point, 4 runs (164 atoms): 462 to 639 s each on 16 vCPUs (AMD EPYC)."]}